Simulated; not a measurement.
{"formula": "MgV3I8", "space_group": "C2/m", "property": "effective masses", "method": {"name": "r²SCAN+U+rVV10 without spin–orbit coupling or phonons, as the bare bands' conductivity masses, averaged over each edge's carriers at 300 K", "program": "The DFT code and BoltzTraP2 26.3.1"}, "notes": ["The layers lie in the ab plane.", "A carrier's mass is the harmonic mean over directions.", "The distance to the next band is the least at one k-point, among the states within 0.1 eV of the edge.", "Spin–orbit coupling on its heavy atoms can change the masses markedly.", "The moments are held in their order, which a real crystal may have lost at 300 K. Another order, even of nearly the same energy, can halve or double a heavy mass.", "These masses can depend strongly on the U, and with the same U two codes differed by a quarter in one of our tests. Real carriers in such a crystal may hop as small polarons, which are left out.", "The remaining notes are on the crystal's structure and ground state.", "In our tests on five chlorides and bromides, the gap in r²SCAN with a U was up to 1.5 eV too narrow.", "r²SCAN+U+rVV10 can choose the wrong magnetic order, or give one to a crystal that really has none."], "caution": "Some of these results are doubtful; see the notes after them.", "values": {"electron_mass_mₑ": 3.7, "electron_masses_by_direction_mₑ": {"along b": 2.0, "at 20° from the normal to the ab plane": 3.4, "at 20° from a": 42}, "electron_mass_within_layers_mₑ": 3.7, "electron_density_of_states_mass_mₑ": 8.6, "effective_density_of_conduction_states_at_300_K_per_cm3": 6.3e+20, "distance_to_the_next_conduction_band_of_its_spin_eV": 0.0, "hole_mass_mₑ": 10, "hole_masses_by_direction_mₑ": {"at 4° from the normal to the bc plane": 7.9, "along b": 9.4, "at 4° from c": 16}, "hole_mass_within_layers_mₑ": 9.3, "hole_density_of_states_mass_mₑ": 6.3, "effective_density_of_valence_states_at_300_K_per_cm3": 4e+20, "distance_to_the_next_valence_band_of_its_spin_eV": 0.04}, "structure": {"cell": {"a": 14.176, "b": 8.215, "c": 8.294, "beta": 124.73}, "sites": [["Mg", "2a", 0, 0, 0], ["V", "2b", 0, 0.5, 0], ["V", "4e", 0.25, 0.25, 0], ["I", "4i", 0.2489, 0, 0.2398], ["I", "4i", 0.2538, 0, 0.7624], ["I", "8j", 0.004, 0.2531, 0.7595]], "relaxed_in": "r²SCAN+U+rVV10 (U = 1 eV on V)", "starting_structure": "a guess, made by putting other elements into another crystal's structure, and relaxing or resizing it with learned potentials"}, "ground_state": {"method": "r²SCAN+U+rVV10", "program": "dft", "energy_above_hull_meV_per_atom": 0, "magnetic_order": "antiferromagnetic", "kind_of_order_is_decided_in_this_method": false}, "notes_on_the_results": {"notes": ["The magnetic cell is twice as large as the crystal's primitive cell. That folds the bands, so the next band can be the same one, brought from another wavevector.", "The remaining notes are on the crystal's structure and ground state.", "The crystal's structure is within 0.1 Å of space group R-3m.", "In its magnetic order, a distortion shifts atoms by up to 0.02 Å, which is averaged out in the structure that is given."], "on_the_method": {"known_error": "We have no test on magnets or on bands as narrow as its electrons' and holes', whose masses depend strongly on the functional and the U, and whose real carriers often hop as small polarons."}}, "run_times": {"this_property": ["r²SCAN+U+rVV10 single point with band energies, 6 runs (24 atoms, 72 k-points, spin-polarised): from 84 s (bands at 1 k-point) to 27 min (bands at 320 k-points) on 16 vCPUs (Intel Xeon), summing to 75 min.", "BoltzTraP2, band interpolation and Boltzmann transport (24 atoms, 32 bands, 414 irreducible k-points): 7 s on 4 vCPUs (Intel Xeon).", "Together these used 20 vCPU-hours."]}}